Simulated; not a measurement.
{"formula": "CaLa2Rh4As3", "space_group": "P-4m2", "property": "orbital make-up of the electronic states", "method": {"name": "r²SCAN, with Löwdin's projections of the states", "program": "our DFT code", "known_error": "In our tests on 61 crystals, our DFT code and VASP agreed within 0.05 eV on a centre and 1 point on a share nine times in ten, but another choice of orbitals often changes a share by 10 to 60% of itself, and typically moves a centre by 0.1 eV, or by 0.3 for an early metal's d and 0.7 for a metal's p."}, "notes": ["Our DFT code projects the states on free atoms' orbitals, made orthogonal by Löwdin's method, and our own script averages over energy, so counts and shares are approximate.", "A shell's centre is the mean energy of the middle 80% of its filled states, over all its element's atoms, and its marks are the means around their 10% and 90% points. Its count includes its share of the bonds, so a formally empty shell has one too.", "Energies are from the Fermi level, and states are counted down to −12 eV, or −17 for La 5d, As 4s and As 4p. A shell may have gaps between its marks, so its centre is a mean and needn't be a level. Weight in a distant band can pull a mark far out, and the centre too.", "Densities of states are of both spins, and are converged to about 5%, except beside narrow peaks and in dips. Those at the Fermi level are averaged over about 0.1 eV, so beside a steep edge they take in its tail.", "The rest of the states lies in shells that aren't named, such as most elements' outer s, or in no orbital, as between the atoms. Most metals' empty p shells aren't projected on, so their neighbours' counts and shares take in part of that weight.", "The empty d shell of Ca is projected on for the shares, and not for the counts.", "The d shells of Ca and La are wide enough to take in part of the neighbours' states, so their weight in the filled states and at the Fermi level can be too high.", "The f shell of La is empty in the free atom, so its count is mixed in from other states, and its weight in the filled states and at the Fermi level depends much on the projection."], "values": {"filled_shells": {"La 5d": {"electrons_per_atom": 2.1, "centre_eV": -2.79, "lower_mark_eV": null, "upper_mark_eV": -0.6}, "La 4f": {"electrons_per_atom": 0.2, "centre_eV": -1.84, "lower_mark_eV": -4.1, "upper_mark_eV": -0.3}, "Rh 4d": {"electrons_per_atom": 8.3, "centre_eV": -2.66, "lower_mark_eV": -4.8, "upper_mark_eV": -1.3}, "As 4s": {"electrons_per_atom": 1.5, "centre_eV": -11.68, "lower_mark_eV": -12.4, "upper_mark_eV": -7.7}, "As 4p": {"electrons_per_atom": 3.7, "centre_eV": -3.91, "lower_mark_eV": -5.8, "upper_mark_eV": -0.9}}, "states_at_the_fermi_level_per_eV_per_atom": 0.28, "mean_states_per_eV_per_atom_in_ranges_from_the_fermi_level": {"−1.5 to 0 eV": 0.53, "−0.3 to 0 eV": 0.31, "0 to 0.3 eV": 0.43, "0 to 1.5 eV": 0.51}, "shares_at_the_fermi_level_percent": {"Rh 4d": 47, "As 4p": 20, "La 5d": 19, "La 4f": 4, "Ca 3d": 2, "As 4s": 1, "the rest": 7}, "states_at_the_fermi_level_per_eV_per_atom_of_its_element": {"Ca 3d": 0.068, "La 5d": 0.27, "La 4f": 0.054, "Rh 4d": 0.33, "As 4s": 0.013, "As 4p": 0.19}}, "structure": {"cell": {"a": 4.119, "c": 11.555}, "sites": [["Ca", "1a", 0, 0, 0], ["La", "2g", 0, 0.5, 0.2643], ["Rh", "1c", 0.5, 0.5, 0.5], ["Rh", "1d", 0, 0, 0.5], ["Rh", "2g", 0, 0.5, 0.8297], ["As", "1b", 0.5, 0.5, 0], ["As", "2g", 0, 0.5, 0.6221]], "relaxed_in": "r²SCAN", "starting_structure": "a calculated one from the Alexandria database"}, "ground_state": {"method": "r²SCAN", "program": "our DFT code", "energy_above_hull_meV_per_atom": 71, "magnetic_order": "none"}, "notes_on_the_results": {"notes": ["Part of La 5d lies far down, among the s bands, which pull its lower mark down to −7.4 eV, so that isn't given as a value.", "Within 1.5 eV of the Fermi level the density of states, per eV and atom and averaged over about 0.1 eV, is highest (0.94) at +0.40 eV. It stays above half of that from +0.18 to +0.68 eV. Within 1.5 eV of the Fermi level it is lowest (0.27) at −0.05 eV."]}, "run_times": {"this_property": ["Our DFT code, r²SCAN single point with density of states, 2 runs (10 atoms, 243 k-points, 1,536-point k-mesh for the density of states): 39 to 42 s each on 16 vCPUs (AMD EPYC).", "Of these, the runs added for the analysis of the shells (methods run: r²SCAN) used 10 vCPU-minutes.", "Of these, the runs added for the analysis of the Fermi level (methods run: r²SCAN) used 11 vCPU-minutes.", "A calculation may also rest on runs that weren't added for it."]}}